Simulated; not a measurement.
{"material": "amorphous SiO₂/largely crystalline HfO₂ with an oxide layer of 50% Nb and 50% Zr", "family": "dipole layers between amorphous silica and largely crystalline hafnia", "design": {"dopant": "Nb", "codopant": "Zr", "share": 50}, "added_cations_1e14_per_cm2": {"Nb": 3.63, "Zr": 3.63}, "method": "Learned potentials made this structure. NEP89 quenched the two films, and PET-MAD relaxed them, and then, with every mass set to 25 u, melted the middle of the stack at 5000 K, held it at 3200 K for 4.5 ps, cooled it to 1400 K in 9 ps and then to 100 K, and relaxed it. r²SCAN at 500 eV (PAW, Γ point, dipole correction) then relaxed it for up to 12 steps, towards 0.12 eV/Å. Atoms tagged 0 stayed where the potentials put them, and those tagged 2 moved as one body. The undoped stacks' and crystalline oxides' values were calculated beforehand in the DFT code, with the same PAW files. A threshold shift is the vacuum step of a blank, which is the same stack with a layer of HfO₂, less this stack's.", "check_against_measurements": "This method missed its check: for six elements, differences between mean shifts were 0.32 V off, where 0.25 was allowed and predicting no change gives 0.44. That supports a large change's direction, and not its size. The other quantities are unchecked. No measured shift was compared for Nb. No measured shift was compared for Zr.", "limits": "There is no silicon channel, gate metal or fixed charge, and the layer was put at the interface by hand. The potentials have no explicit long-range electrostatics. PET-MAD's energies favour large dipoles more than r²SCAN's do, so it probably exaggerates differences between layers. The slab's free faces can set its gap. The melt's height is fixed by an assumed volume for each oxide, which the added thickness mostly repeats.", "note": "This is one small glass. Its step scatters from glass to glass by 0.6 to 1.2 V, depending on the layer, so only the mean of many is a prediction. A state's shares are as the DFT code divides it among the atoms, and another division would give other shares.", "zero_of_the_shifts": "The blank only adds HfO₂ to HfO₂, which should shift nothing, yet its vacuum step lies 0.26 ± 0.05 V from that of the stack with no layer, for an unknown cause. So the zero of these shifts is unsure by about that much, and those from the blank were mostly more negative than the measured ones. This layer's mean shift is negative from the blank and positive from the stack with no layer, so the calculation doesn't show which way it moves a threshold.", "threshold_shift_of_all_cells_V": {"mean": -0.132, "standard_error": 0.067, "cells": 126, "mean_from_the_stack_with_no_layer": 0.133}, "r2SCAN": {"vacuum_step_hafnia_less_silica_eV": -2.59, "slab_gap_eV": 3.457, "highest_filled_state_shares": {"Si": 0.02, "O": 0.95, "Hf": 0.03, "Nb": 0.01, "Zr": 0.0}, "lowest_empty_state_shares": {"Si": 0.01, "O": 0.33, "Hf": 0.04, "Nb": 0.59, "Zr": 0.03}, "threshold_shift_V": 0.896, "largest_force_left_eV_per_angstrom": 0.099, "dopants": {"Nb": {"effective_coordination_number": 4.27, "oxygen_bond_angstrom": 1.894, "share_of_its_oxygens_on_Si": 0.35, "share_of_its_oxygens_on_Hf": 0.24}, "Zr": {"effective_coordination_number": 5.53, "oxygen_bond_angstrom": 2.098, "share_of_its_oxygens_on_Si": 0.37, "share_of_its_oxygens_on_Hf": 0.37}}, "Si_O_Si_bridges": 42, "oxygens_on_one_Si": 13, "O_O_bonds": 0}, "structure_from_the_learned_potentials": {"cell_angstrom": [10.5, 10.5, 29.0], "elements": "Si O O O O O Si O O O O O Si Si O Si O O O Si O O O Si O Si Si Si O O Si Si O Si Si Si O O O Si Si O Si O O Si O O O O O Si O Si O O O O Si O Si O Si O O O O O O O O O O O O O O O Hf Hf O O O O O Hf Hf Hf Hf O O O O O O O Hf O Hf Hf O Hf O Hf Hf O O O O O Hf O O O O O O Hf O O O Hf O O Hf Hf O Hf O O Hf O Hf Hf O Hf O O O O O O Hf Hf Nb O O O Zr O O Nb Nb Zr Zr O O O Zr O O O O O O O O Nb O O", "tags": "11011111001111111000010010000111011000100000100000101010101000101110011111122212122121211121221121222221222111211212211212111112221221221112221111111111111111111111111111", "positions_angstrom": [[10.125, 1.388, 11.61], [0.612, 5.264, 12.555], [5.498, 1.942, 7.601], [8.508, 8.599, 12.947], [5.575, 1.991, 11.125], [3.871, 7.695, 9.873], [2.605, 6.849, 9.275], [1.412, 10.372, 14.296], [8.62, 5.064, 6.502], [3.021, 6.167, 7.808], [3.415, 1.228, 12.425], [6.591, 4.362, 10.758], [5.137, 8.569, 10.428], [5.798, 3.436, 11.806], [5.975, 8.102, 11.727], [8.899, 4.795, 15.216], [7.888, 6.382, 11.781], [2.45, 4.68, 5.598], [6.457, 4.384, 7.83], [3.416, 8.642, 6.062], [3.221, 0.674, 7.241], [8.15, 5.79, 9.13], [1.993, 8.897, 6.858], [6.089, 3.212, 6.779], [7.563, 3.776, 15.429], [8.752, 9.887, 7.124], [2.376, 6.126, 6.293], [6.188, 8.374, 7.613], [5.011, 3.895, 5.776], [3.56, 1.597, 9.674], [1.769, 6.264, 12.075], [4.249, 1.068, 11.057], [9.232, 0.253, 5.824], [7.955, 5.231, 10.648], [10.098, 4.067, 12.394], [0.744, 7.982, 7.385], [3.233, 3.182, 7.594], [9.786, 8.64, 7.296], [1.216, 7.654, 8.917], [7.53, 5.58, 7.617], [8.826, 3.444, 6.403], [0.48, 1.343, 7.441], [0.002, 1.269, 5.882], [3.533, 9.895, 5.032], [2.204, 5.903, 10.537], [3.462, 3.5, 5.995], [7.404, 2.807, 5.931], [4.726, 8.61, 6.996], [8.807, 0.345, 8.443], [3.287, 2.171, 5.088], [4.543, 2.216, 15.541], [3.953, 1.818, 8.143], [8.664, 1.422, 12.414], [2.821, 0.724, 5.635], [0.195, 10.435, 11.883], [9.991, 2.781, 5.475], [4.459, 4.159, 12.313], [9.069, 2.975, 7.945], [7.252, 7.611, 12.639], [6.768, 6.92, 7.195], [9.789, 1.638, 8.502], [0.836, 6.633, 6.455], [3.679, 4.661, 13.663], [7.237, 9.408, 6.95], [4.59, 10.028, 10.791], [10.174, 1.768, 10.041], [9.207, 4.276, 11.052], [3.229, 7.18, 5.381], [1.272, 0.677, 5.121], [10.466, 4.166, 15.677], [6.606, 3.115, 13.164], [6.193, 8.599, 9.2], [1.085, 1.667, 19.526], [9.094, 7.23, 18.498], [9.042, 1.996, 20.363], [10.087, 5.425, 23.919], [2.03, 5.431, 23.958], [7.598, 3.683, 22.15], [2.671, 2.091, 18.305], [0.882, 0.176, 23.539], [6.62, 7.608, 18.876], [10.124, 3.675, 21.961], [2.031, 8.924, 23.958], [1.052, 5.419, 20.123], [4.832, 5.437, 23.9], [10.412, 0.053, 19.919], [3.462, 8.93, 22.424], [10.377, 3.638, 19.809], [2.419, 5.469, 18.561], [1.815, 9.522, 17.189], [4.833, 1.936, 23.902], [1.321, 3.746, 18.167], [10.124, 7.177, 21.962], [4.873, 7.182, 21.941], [3.606, 7.619, 15.421], [6.227, 1.97, 20.103], [8.715, 5.433, 22.446], [1.017, 8.92, 19.895], [8.714, 1.933, 22.446], [0.882, 7.178, 23.54], [7.6, 7.185, 22.15], [6.123, 0.185, 23.533], [4.832, 8.934, 23.898], [4.884, 7.131, 19.777], [0.884, 3.676, 23.54], [2.344, 0.177, 22.14], [4.872, 3.68, 21.945], [6.746, 3.796, 18.379], [0.678, 8.033, 15.032], [3.658, 5.352, 20.289], [6.124, 3.684, 23.533], [8.954, 5.149, 20.082], [4.143, 8.993, 20.249], [7.272, 5.435, 23.963], [3.676, 1.987, 20.215], [2.346, 3.68, 22.143], [10.087, 8.933, 23.918], [8.019, 9.013, 18.317], [9.098, 3.945, 13.676], [2.034, 1.926, 23.958], [6.649, 1.854, 16.928], [6.124, 7.184, 23.53], [9.195, 6.301, 14.708], [9.41, 1.677, 15.363], [7.575, 5.733, 18.565], [9.902, 7.143, 16.434], [6.796, 0.691, 14.583], [3.463, 1.929, 22.426], [7.274, 1.936, 23.968], [7.596, 0.186, 22.152], [5.193, 3.757, 19.864], [7.272, 8.936, 23.964], [3.462, 5.432, 22.426], [4.934, 0.314, 19.804], [2.344, 7.18, 22.139], [8.714, 8.935, 22.444], [8.916, 9.002, 20.292], [4.101, 0.676, 17.966], [6.17, 5.487, 20.106], [4.871, 0.183, 21.945], [10.092, 1.927, 23.914], [10.122, 0.173, 21.959], [0.062, 7.209, 19.843], [7.684, 1.815, 18.686], [7.877, 2.042, 14.014], [1.171, 7.76, 12.198], [5.888, 8.78, 16.35], [4.687, 5.016, 14.923], [10.495, 8.957, 13.19], [6.457, 7.184, 14.039], [9.152, 0.286, 18.342], [10.493, 2.58, 16.54], [5.397, 7.136, 15.613], [5.465, 0.361, 16.23], [2.846, 1.517, 14.302], [6.558, 10.417, 18.636], [1.733, 1.802, 16.438], [0.97, 6.71, 17.876], [5.711, 3.72, 16.369], [2.643, 3.506, 14.113], [3.795, 10.341, 15.176], [9.367, 2.974, 18.06], [0.402, 2.643, 12.311], [2.973, 6.035, 13.137], [3.991, 3.744, 18.113], [6.097, 5.836, 16.864], [8.735, 8.703, 16.514], [2.255, 9.078, 15.577], [3.816, 6.824, 18.172], [8.747, 5.421, 16.87]]}, "structure_after_r2SCAN": {"cell_angstrom": [10.5, 10.5, 29.0], "elements": "Si O O O O O Si O O O O O Si Si O Si O O O Si O O O Si O Si Si Si O O Si Si O Si Si Si O O O Si Si O Si O O Si O O O O O Si O Si O O O O Si O Si O Si O O O O O O O O O O O O O O O Hf Hf O O O O O Hf Hf Hf Hf O O O O O O O Hf O Hf Hf O Hf O Hf Hf O O O O O Hf O O O O O O Hf O O O Hf O O Hf Hf O Hf O O Hf O Hf Hf O Hf O O O O O O Hf Hf Nb O O O Zr O O Nb Nb Zr Zr O O O Zr O O O O O O O O Nb O O", "tags": "11011111001111111000010010000111011000100000100000101010101000101110011111122212122121211121221121222221222111211212211212111112221221221112221111111111111111111111111111", "positions_angstrom": [[10.316, 1.346, 11.534], [0.827, 5.2, 12.594], [5.498, 1.942, 7.601], [8.652, 8.566, 12.785], [5.724, 1.885, 11.012], [3.888, 7.642, 9.905], [2.616, 6.833, 9.258], [1.558, 10.341, 14.137], [8.62, 5.064, 6.502], [3.021, 6.167, 7.808], [3.546, 1.26, 12.35], [6.881, 4.182, 10.702], [5.17, 8.508, 10.427], [5.977, 3.32, 11.703], [6.07, 8.03, 11.683], [9.093, 4.733, 15.02], [7.99, 6.298, 11.735], [2.45, 4.68, 5.598], [6.457, 4.384, 7.83], [3.416, 8.642, 6.062], [3.221, 0.674, 7.241], [8.216, 5.802, 9.09], [1.993, 8.897, 6.858], [6.089, 3.212, 6.779], [7.78, 3.706, 15.282], [8.752, 9.887, 7.124], [2.376, 6.126, 6.293], [6.188, 8.374, 7.613], [5.011, 3.895, 5.776], [3.6, 1.566, 9.672], [1.92, 6.21, 11.995], [4.359, 1.018, 10.992], [9.232, 0.253, 5.824], [8.147, 5.18, 10.584], [10.319, 4.028, 12.279], [0.744, 7.982, 7.385], [3.233, 3.182, 7.594], [9.786, 8.64, 7.296], [1.228, 7.648, 8.918], [7.53, 5.58, 7.617], [8.826, 3.444, 6.403], [0.48, 1.343, 7.441], [0.002, 1.269, 5.882], [3.533, 9.895, 5.032], [2.236, 5.796, 10.45], [3.462, 3.5, 5.995], [7.404, 2.807, 5.931], [4.726, 8.61, 6.996], [8.807, 0.345, 8.443], [3.287, 2.171, 5.088], [4.699, 2.18, 15.386], [3.953, 1.818, 8.143], [8.868, 1.352, 12.349], [2.821, 0.724, 5.635], [0.399, 10.386, 11.71], [9.991, 2.781, 5.475], [4.654, 4.118, 12.148], [9.069, 2.975, 7.945], [7.389, 7.568, 12.541], [6.768, 6.92, 7.195], [9.789, 1.638, 8.502], [0.836, 6.633, 6.455], [3.885, 4.642, 13.492], [7.237, 9.408, 6.95], [4.62, 9.957, 10.813], [10.25, 1.793, 10.004], [9.502, 4.339, 10.915], [3.229, 7.18, 5.381], [1.272, 0.677, 5.121], [10.656, 4.082, 15.463], [6.697, 2.984, 13.112], [6.204, 8.585, 9.194], [1.319, 1.633, 19.259], [9.321, 7.223, 18.24], [9.287, 1.96, 20.117], [10.34, 5.403, 23.657], [2.283, 5.408, 23.696], [7.851, 3.66, 21.888], [2.923, 2.058, 18.062], [1.135, 0.153, 23.277], [6.861, 7.589, 18.645], [10.377, 3.652, 21.7], [2.284, 8.902, 23.697], [1.304, 5.406, 19.88], [5.084, 5.414, 23.638], [10.637, 0.024, 19.65], [3.715, 8.907, 22.162], [10.625, 3.623, 19.567], [2.652, 5.443, 18.304], [1.989, 9.525, 16.982], [5.086, 1.914, 23.64], [1.563, 3.721, 17.932], [10.377, 7.154, 21.7], [5.126, 7.159, 21.68], [3.785, 7.583, 15.226], [6.449, 1.947, 19.876], [8.968, 5.41, 22.184], [1.241, 8.89, 19.651], [8.967, 1.91, 22.184], [1.135, 7.155, 23.279], [7.853, 7.162, 21.889], [6.376, 0.162, 23.272], [5.084, 8.912, 23.636], [5.123, 7.113, 19.511], [1.136, 3.654, 23.279], [2.597, 0.154, 21.879], [5.125, 3.658, 21.684], [6.999, 3.76, 18.181], [0.888, 7.969, 14.82], [3.895, 5.337, 20.025], [6.377, 3.661, 23.272], [9.213, 5.153, 19.854], [4.374, 8.96, 20.0], [7.524, 5.412, 23.701], [3.904, 1.975, 19.966], [2.599, 3.658, 21.882], [10.34, 8.91, 23.656], [8.242, 8.997, 18.035], [9.24, 3.868, 13.494], [2.286, 1.904, 23.696], [6.819, 1.813, 16.733], [6.377, 7.162, 23.269], [9.382, 6.236, 14.497], [9.584, 1.594, 15.221], [7.808, 5.715, 18.336], [10.111, 7.097, 16.189], [6.998, 0.551, 14.418], [3.716, 1.907, 22.165], [7.527, 1.914, 23.706], [7.849, 0.164, 21.89], [5.44, 3.736, 19.617], [7.524, 8.913, 23.702], [3.715, 5.409, 22.164], [5.167, 0.283, 19.557], [2.596, 7.157, 21.877], [8.967, 8.913, 22.183], [9.15, 8.99, 20.027], [4.313, 0.622, 17.747], [6.402, 5.474, 19.871], [5.124, 0.16, 21.683], [10.344, 1.904, 23.653], [10.375, 0.15, 21.697], [0.291, 7.183, 19.582], [7.898, 1.792, 18.456], [8.047, 1.968, 13.913], [1.329, 7.711, 12.072], [6.07, 8.748, 16.244], [4.901, 4.993, 14.749], [10.65, 8.926, 13.026], [6.65, 7.167, 13.977], [9.389, 0.271, 18.068], [10.687, 2.516, 16.357], [5.556, 7.101, 15.504], [5.651, 0.309, 15.986], [2.992, 1.531, 14.193], [6.807, 10.39, 18.455], [1.936, 1.769, 16.231], [1.197, 6.667, 17.624], [5.898, 3.688, 16.172], [2.835, 3.524, 13.985], [3.966, 10.296, 14.967], [9.581, 2.985, 17.86], [0.609, 2.591, 12.231], [3.201, 6.026, 12.971], [4.239, 3.714, 17.86], [6.319, 5.772, 16.7], [8.957, 8.668, 16.235], [2.434, 9.052, 15.378], [4.079, 6.776, 17.887], [8.976, 5.372, 16.667]]}, "run_times": ["melt and quench of 2 cells with the learned potential PET-MAD, 64 runs (170 atoms): 2,002 to 7,638 s each on 4 vCPUs (AMD EPYC, Intel Xeon).", "r²SCAN relaxation, 128 runs (170 atoms): 120 to 1,322 s each on 16 vCPUs (AMD EPYC, Intel Xeon).", "HSE06 single point, 4 runs (170 atoms): 693 to 792 s each on 16 vCPUs (AMD EPYC)."]}